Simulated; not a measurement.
{"formula": "Co(H2PO4)2·2H2O", "space_group": "P2_1/c", "property": "band gap and magnetic moments under pressure", "method": {"name": "r²SCAN+U+rVV10 (U = 2.3 eV on Co), from cells of slightly less and more volume with the shape and atoms relaxed, at 0 K", "program": "dft", "known_error": "In our tests of r²SCAN on nine mostly stiff crystals without moments, the gap's dE/d ln V was on average 1.0 eV from the measured one and its dE/dP 7 meV per GPa, though a soft crystal's error per GPa can be many times that, and those tests say nothing of a magnet's slopes."}, "notes": ["Its molecules, chains or layers are only weakly bound to one another, so the modulus, and any slope per GPa, is rough.", "The remaining notes are on the crystal's structure and ground state.", "In our tests on oxides, the gap in r²SCAN with a U missed measured ones by 0.5 eV on average, and was about as often too wide as too narrow.", "r²SCAN+U+rVV10 can choose the wrong magnetic order, or give one to a crystal that really has none."], "caution": "Some of these results are doubtful; see the notes after them.", "values": {"gap_slope_with_pressure_meV_per_GPa": -12.6, "gap_slope_with_log_volume_eV": 0.6, "least_direct_gap_slope_with_log_volume_eV": 0.6, "log_moment_slope_with_log_volume": 0.0, "hydrostatic_bulk_modulus_GPa": 47.8}, "structure": {"cell": {"a": 5.24, "b": 9.897, "c": 8.603, "beta": 124.45}, "sites": [["Co", "2a", 0, 0, 0], ["H", "4e", 0.1268, 0.2224, 0.5105], ["H", "4e", 0.4548, 0.6106, 0.0984], ["H", "4e", 0.4062, 0.5775, 0.3368], ["H", "4e", 0.4155, 0.0461, 0.7295], ["P", "4e", 0.0907, 0.7152, 0.8375], ["O", "4e", 0.0264, 0.1689, 0.8597], ["O", "4e", 0.1323, 0.6329, 0.3655], ["O", "4e", 0.1458, 0.1669, 0.616], ["O", "4e", 0.4049, 0.6406, 0.9735], ["O", "4e", 0.4709, 0.0379, 0.2075]], "relaxed_in": "r²SCAN+U+rVV10 (U = 2.3 eV on Co)", "starting_structure": "a measured one from the Crystallography Open Database"}, "ground_state": {"method": "r²SCAN+U+rVV10", "program": "dft", "energy_above_hull_meV_per_atom": 0, "band_gap_eV": 3.97, "magnetic_order": "antiferromagnetic"}, "notes_on_the_results": {"notes": ["With 2% less and more volume (steps of 0.02 in ln V), and the shape and atoms relaxed, in the same magnetic order, the pressure changes by +1.02 and −0.89 GPa, which is a bulk modulus of 47.8 GPa. Each 1% of volume changes a by 0.49%, b by 0.10% and c by 0.17%, and the angles too.", "The r²SCAN+U+rVV10 gap changes by −12 meV when squeezed and by +12 meV when stretched, so dE/d ln V is 0.60 eV and dE/dP is −12.6 meV per GPa.", "The gap stays direct, so the least direct gap has nearly the same slope.", "The integral of the spin density's size, which is 0.14 μB per atom, changes by +0.01% when squeezed and by −0.01% when stretched, so d ln m/d ln V is 0.00.", "A slope of under 1 eV in the volume is within the method's error, so even its sign is unsure."]}, "run_times": {"this_property": ["r²SCAN+U+rVV10 relaxation in a fixed cell, 9 runs (42 atoms, 108 k-points, spin-polarised): from 73 s (2 steps) to 4.7 min (8 steps) on 16 vCPUs (AMD EPYC), summing to 23 min.", "r²SCAN+U+rVV10 single point with band energies, 3 runs (42 atoms, 108 k-points, bands at 47 k-points, spin-polarised): 57 to 97 s each on 16 vCPUs (AMD EPYC), summing to 3.9 min.", "Together these used 7.3 vCPU-hours."]}}